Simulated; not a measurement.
{"formula": "MgPt7Si2", "space_group": "I4/mmm", "property": "optical response and colour of a metal", "method": {"name": "r²SCAN", "program": "dft", "known_error": "In our tests on 21 metals, its reflectance near 633 nm missed the measured one by 4 percentage points in the median, but by 19 to 28 in copper, TiN and AuAl₂, and in an earlier test by 38 in VN."}, "notes": ["The spectrum is that of independent particles, without local fields or spin–orbit coupling. The free electrons' damping isn't calculated, but taken as 0.1 eV. The transitions between bands are smeared by 0.1 eV, and their lifetimes, which would smooth peaks and dips, are left out.", "A reflectance is a flat surface's at normal incidence, and the colour is that of its mirror reflection in daylight. They and ε are means over polarisations. The film is free-standing and has that mean ε, and the sunlight is AM1.5G. The sphere is far smaller than the wavelength, and a value for a range is a mean over photon energy.", "The lowest plasmon is taken as the first energy at which ε₁ rises through zero with an ε₂ under 2, or under 5 if that zero is sharp. The strongest peak of energy loss can lie far higher. Over 8 eV ε₁ often grazes zero, so the plasmon can be many eV wide, and another zero could have counted. Its energy hasn't been tested against measurement."], "structure": {"cell": {"a": 3.969, "c": 19.535}, "sites": [["Mg", "2a", 0, 0, 0], ["Pt", "2b", 0, 0, 0.5], ["Pt", "4d", 0, 0.5, 0.25], ["Pt", "8g", 0, 0.5, 0.1033], ["Si", "4e", 0, 0, 0.326]], "relaxed_in": "r²SCAN", "starting_structure": "a calculated one from the Alexandria database"}, "values": {"unscreened_plasma_energy_of_free_electrons_eV": 4.09, "least_unscreened_plasma_energy_over_polarisations_eV": 3.89, "polarisation_of_plasmon_and_onset": "none, as they are those of the mean ε", "lowest_plasmon_eV": 20.37, "interband_onset_eV": null, "reflectance_percent": {"450 nm": 57, "550 nm": 61, "633 nm": 59, "650 nm": 60}, "permittivity_at_633_nm": {"ε1": -2.9, "ε2": 24}, "interband_ε2": {"0.5 eV": 89, "0.75 eV": 44, "1 eV": 42, "1.25 eV": 46, "1.5 eV": 34, "2 eV": 24, "3 eV": 13, "5 eV": 6.4}, "plasmonic_quality_−ε1/ε2_at_633_nm": 0.12, "colour_CIELAB": {"L*": 82, "a*": -3, "b*": 3, "C*": 4}, "sunlight_absorbed_by_an_opaque_piece_percent": 37, "daylight_through_a_10_nm_film_percent": 18, "width_of_hyperbolic_range_eV": 0.0, "absorption_of_a_small_sphere_in_water_um2_per_um3": {"400 to 700 nm": 14, "700 to 1350 nm": 3.8}, "mean_interband_ε2_from_800_to_2500_nm": 47}, "ground_state": {"method": "r²SCAN", "program": "dft", "energy_above_hull_meV_per_atom": 0, "magnetic_order": "none"}, "notes_on_the_results": {"notes": ["The free electrons' plasma energy is 4.09 eV (4.2 across c and 3.9 along c). The mean ε₁ first rises through zero at 0.89 eV, but with an ε₂ of 44 that is too damped to count as a plasmon. The lowest zero that is sharp, or has little loss, is the plasmon at 20.37 eV.", "Up to 8 eV, the mean ε₂ of the transitions between bands has a local peak of 94 at 0.4 eV. It is already over 1 at 0.3 eV, the lowest energy that is looked at, so no onset is given. A clear window, in which it stays under 1 just above the plasmon, is looked for only where the plasmon lies under 5 eV.", "The absorption of a small sphere of it in water has no strong, clear peak between 0.5 and 5 eV, but rises to 69 μm² per μm³ by 5 eV. The sphere's plasmon needs ε₁ near −3.5 and a small ε₂.", "From 6.69 eV to 7.54 eV, ε₁ is negative for one polarisation and positive for another, and that is the widest of several such stretches. But to count as hyperbolic it has to be larger in size than ε₂ in both, and no such range is 0.05 eV wide. Within that stretch it comes nearest at 7.20 eV, where ε is 0.35 + 5.0i across c and −0.32 + 4.8i along c."]}, "run_times": {"this_property": ["r²SCAN single point with independent-particle optics (10 atoms, 512 k-points, 155 bands, k·p interpolation between the k-points): 2.4 min on 4 vCPUs (AMD EPYC)."]}}